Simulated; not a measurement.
{"material": "Ti₃AlC₂ on Si(001)", "family": "metallic compounds on silicon and germanium", "design": {"semiconductor": "Si", "face": "(001)", "contact": "Ti3AlC2"}, "name": "Ti₃AlC₂ on Si(001)", "semiconductor": "Si", "semiconductor_face": "(001)", "contact": "Ti3AlC2", "contact_structure": "MAX phase", "contact_space_group": "P6_3/mmc", "spin": "none, so any magnetic order is left out", "terminating_element": null, "segregated_element": null, "method": "Periodic cells of alternating semiconductor and contact, each with two interfaces and its own orientation of the contact, which takes the strain. The learned potential PET-MAD chose each cell's endings and arrangement. Our DFT code then relaxed all but the semiconductor's middle in r²SCAN (PAW, 480 eV). A barrier joins r²SCAN's Fermi level to the bulk's HSE06 band edges through the electrostatic potential in that middle, with spin–orbit coupling in the valence edge. It and the interface energy are means of the cell's two interfaces. The interface energy is against the bulk semiconductor and the strained contact, whose strain energy is the learned potential's, at the chemical potentials given, and against the pure element for any added atoms. A relaxation has settled once its forces are under 0.12 eV/Å and the next step promises under 0.03 eV, or once they are under 0.35 eV/Å and two steps have gained under 0.03 eV.", "check_against_measurements": {"summary": "This method failed its comparison with measurements on such contacts. Against published barriers of 12 compound contacts on Si and Ge, half of them sputtered nitrides and most with one reading, it was 0.30 eV off (root mean square). The difference between two contacts was 0.36 eV off, which is worse than the 0.26 eV of predicting none, and had the right sign in only 7 of 18 pairs that differ by 0.2 eV or more. Three of the nitrides, including the worst miss, had an amorphous layer at the interface, which the calculation lacks, but it fails without them too. SiGe and interface energies are unchecked. So these values are this method's, and aren't known to be a real contact's.", "properties": {}}, "notes": ["a negative interface energy may mean that the two crystals gain by reacting, or may come from a free chemical potential's being put in the middle of its range. The barrier is that of the arrangements found, and another search could give a different one", "every interface is clean and at 0 K; the search lets the outer 3 to 4 Å of each crystal mix, which for a reactive metal can take up most or all of the contact, as that may be only 11 Å thick", "the search is short and can miss the lowest arrangement, and the barriers have no image lowering or band bending", "the k-mesh is shifted to leave out the zone's centre, so states at a band's very edge aren't sampled; a negative barrier means that the Fermi level lies in the band, and its size is rough", "VASP supplied the band edges' small steps from the k-mesh to the true extrema, and the spin–orbit shift"], "electron_barrier_eV": 0.25, "hole_barrier_eV": 0.87, "hse06_band_gap_eV": 1.12, "interface_energy_J_per_m2": -0.56, "values_are": "means over the cells", "cells_without_a_result": 0, "barrier_standard_error_eV": 0.14, "barrier_standard_error_is": "from the 0.14 eV by which such a contact's cells usually scatter", "chemical_potentials_against_the_elements_eV": {"Si": 0.0, "Ti": -0.62, "Al": -1.86, "C": -0.93}, "cells": [{"contact_face": "(0001)", "contact_strains_percent": [2.3, -1.5], "area_angstrom2": 74.0, "formula": "C54Al18Si78Ti84", "electron_barrier_eV": 0.25, "hole_barrier_eV": 0.87, "interface_energy_J_per_m2": -0.56, "depth_of_the_deepest_atom_whose_bonding_differs_from_the_bulks_angstrom": 5.5, "k_mesh": [6, 2, 1], "largest_force_eV_per_angstrom": 0.051, "relaxation_settled": true, "thickest_mixed_layer_angstrom": 1.5, "contact_atoms": 156, "contact_atoms_over_3.6_angstrom_from_the_semiconductors": 121, "structure_from_the_learned_potential": {"lattice_angstrom": [[3.846, 3.846, 0.0], [-11.539, 7.693, 0.0], [6.13, -1.805, 46.826]], "species": ["Ti", "Ti", "Ti", "Ti", "Ti", "Ti", "Ti", "Ti", "Ti", "C", "C", "C", "C", "C", "C", "C", "C", "C", "Ti", "Ti", "Ti", "Ti", "Ti", "Ti", "Ti", "Ti", "Ti", "Si", "Si", "Si", "Si", "Si", "Ti", "Si", "Si", "Si", "Si", "Si", "Si", "Si", "Si", "Si", "Si", "Si", "Si", "Si", "Si", "Si", "Si", "Si", "Si", "Si", "Si", "Si", "Si", "Si", "Si", "Si", "Si", "Si", "Si", "Si", "Si", "Si", "Si", "Si", "Si", "Si", "Si", "Si", "Si", "Si", "Si", "Si", "Si", "Si", "Si", "Si", "Si", "Si", "Si", "Si", "Si", "Si", "Si", "Si", "Si", "Si", "Si", "Si", "Si", "Si", "Si", "Si", "Si", "Si", "Si", "Si", "Ti", "Ti", "Si", "Si", "Si", "Si", "Si", "Si", "Si", "Si", "Ti", "Ti", "Ti", "Ti", "Ti", "Ti", "Ti", "Ti", "Ti", "C", "C", "C", "C", "C", "C", "C", "C", "C", "Ti", "Ti", "Ti", "Ti", "Ti", "Ti", "Ti", "Ti", "Ti", "C", "C", "C", "C", "C", "C", "C", "C", "C", "Ti", "Ti", "Ti", "Ti", "Ti", "Ti", "Ti", "Ti", "Ti", "Al", "Al", "Al", "Al", "Al", "Al", "Al", "Al", "Al", "Ti", "Ti", "Ti", "Ti", "Ti", "Ti", "Ti", "Ti", "Ti", "C", "C", "C", "C", "C", "C", "C", "C", "C", "Ti", "Ti", "Ti", "Ti", "Ti", "Ti", "Ti", "Ti", "Ti", "C", "C", "C", "C", "C", "C", "C", "C", "C", "Ti", "Ti", "Ti", "Ti", "Ti", "Ti", "Ti", "Ti", "Ti", "Al", "Al", "Al", "Al", "Al", "Al", "Al", "Al", "Al", "Ti", "Ti", "Ti", "Ti", "Ti", "Ti", "Ti", "Ti", "Ti", "C", "C", "C", "C", "C", "C", "C", "C", "C"], "cartesian_positions_angstrom": [[-8.762, 10.12, -14.487], [-9.594, 7.116, -14.481], [-1.497, 6.685, -14.46], [-4.478, 5.856, -14.458], [-0.216, 1.585, -14.47], [-2.323, 3.688, -14.453], [0.654, 4.552, -14.451], [-6.608, 7.96, -14.45], [-3.632, 8.835, -14.44], [-7.05, 9.669, -13.255], [0.241, 6.23, -13.226], [-10.007, 8.86, -13.195], [-2.745, 5.425, -13.174], [-5.779, 4.561, -13.149], [2.333, 4.144, -13.156], [-7.893, 6.691, -13.15], [-0.628, 3.269, -13.132], [-4.913, 7.564, -13.096], [-11.314, 7.571, -12.224], [-4.024, 4.108, -12.202], [-8.306, 8.436, -12.13], [-1.028, 5.006, -12.074], [-5.378, 9.31, -12.052], [-3.215, 7.126, -12.051], [1.059, 2.84, -12.056], [-6.169, 6.229, -12.037], [-1.914, 1.99, -11.968], [0.031, 1.327, -10.155], [-3.914, 2.661, -10.126], [-7.62, 5.295, -10.097], [-7.551, 10.054, -10.115], [-4.016, 5.465, -10.066], [0.008, 3.908, -9.316], [-9.53, 9.626, -8.968], [-2.003, 5.807, -8.929], [-1.925, 1.963, -8.944], [-5.69, 9.586, -8.815], [-5.841, 5.756, -8.701], [-9.549, 7.726, -7.527], [-1.9, 3.873, -7.497], [1.918, 3.86, -7.515], [-1.953, 7.645, -7.437], [-5.804, 7.706, -7.422], [3.882, 3.853, -6.172], [-3.866, 7.682, -6.092], [-7.708, 7.705, -6.086], [0.012, 3.849, -6.118], [-3.846, 3.84, -6.134], [0.0, 1.923, -4.76], [-7.693, 5.77, -4.76], [-7.693, 9.616, -4.76], [0.0, 5.77, -4.76], [-3.846, 5.77, -4.76], [-5.77, 9.616, -3.4], [-1.923, 5.77, -3.4], [-5.77, 5.77, -3.4], [1.923, 1.923, -3.4], [-1.923, 1.923, -3.4], [-9.616, 7.693, -2.04], [-1.923, 7.693, -2.04], [-5.77, 7.693, -2.04], [1.923, 3.846, -2.04], [-1.923, 3.846, -2.04], [-3.846, 7.693, -0.68], [0.0, 3.846, -0.68], [-3.846, 3.846, -0.68], [-7.693, 7.693, -0.68], [3.846, 3.846, -0.68], [-7.693, 5.77, 0.68], [0.0, 5.77, 0.68], [-3.846, 5.77, 0.68], [-7.693, 9.616, 0.68], [0.0, 1.923, 0.68], [-1.923, 5.77, 2.04], [1.923, 1.923, 2.04], [-1.923, 1.923, 2.04], [-5.77, 5.77, 2.04], [-5.77, 9.616, 2.04], [-1.923, 7.693, 3.4], [1.923, 3.846, 3.4], [-1.923, 3.846, 3.4], [-5.77, 7.693, 3.4], [-9.616, 7.693, 3.4], [0.0, 3.846, 4.76], [-7.693, 7.693, 4.76], [3.846, 3.846, 4.76], [-3.846, 3.846, 4.76], [-3.846, 7.693, 4.76], [0.088, 5.801, 6.071], [-7.703, 9.621, 6.2], [0.004, 1.939, 6.068], [-3.932, 5.739, 6.128], [-7.774, 5.745, 6.132], [-1.878, 6.05, 7.334], [-1.805, 1.914, 7.506], [1.818, 2.072, 7.551], [-5.913, 5.725, 7.565], [-5.763, 9.47, 7.718], [-0.185, 4.189, 8.104], [-3.679, 5.281, 8.856], [-5.496, 7.487, 9.114], [-2.421, 7.787, 9.161], [2.109, 3.941, 9.182], [-7.965, 9.46, 9.379], [-8.524, 7.026, 9.311], [-10.611, 8.504, 9.343], [-0.41, 6.364, 9.403], [-1.991, 3.258, 9.463], [0.338, 2.733, 11.272], [-6.028, 9.19, 11.324], [-6.876, 6.195, 11.292], [-3.897, 7.037, 11.296], [-8.157, 11.262, 11.384], [-4.745, 4.045, 11.396], [-1.748, 4.94, 11.361], [-9.058, 8.319, 11.448], [-2.66, 1.827, 11.413], [-4.312, 8.756, 12.394], [-7.291, 7.883, 12.444], [-0.903, 1.466, 12.445], [-0.081, 4.421, 12.454], [-5.181, 5.777, 12.434], [2.05, 2.34, 12.482], [-10.309, 7.006, 12.496], [-2.196, 6.619, 12.463], [-3.036, 3.603, 12.476], [-5.596, 7.469, 13.719], [-6.466, 4.486, 13.722], [-8.585, 6.593, 13.743], [0.788, 1.054, 13.755], [-1.339, 3.178, 13.74], [-7.74, 9.589, 13.76], [1.647, 4.022, 13.749], [-3.473, 5.333, 13.734], [-0.485, 6.176, 13.758], [-2.624, 1.898, 15.047], [0.367, 2.753, 15.05], [-4.756, 4.044, 15.034], [-1.767, 4.894, 15.042], [-6.883, 6.18, 15.032], [-3.896, 7.037, 15.029], [-9.027, 8.307, 15.045], [-6.03, 9.166, 15.039], [3.361, 3.606, 15.049], [-0.054, 4.469, 16.116], [-0.91, 1.474, 16.117], [-2.186, 6.614, 16.106], [-3.044, 3.618, 16.112], [-4.317, 8.747, 16.104], [-5.174, 5.758, 16.103], [-10.303, 7.033, 16.113], [-7.308, 7.888, 16.109], [2.086, 2.328, 16.118], [-0.474, 6.191, 18.402], [-1.329, 3.197, 18.403], [-6.452, 4.482, 18.398], [-3.463, 5.337, 18.399], [-8.587, 6.614, 18.4], [-5.595, 7.471, 18.398], [0.811, 1.057, 18.404], [-7.734, 9.605, 18.402], [1.664, 4.05, 18.404], [-0.049, 4.474, 20.691], [-0.903, 1.482, 20.691], [-2.185, 6.612, 20.691], [-3.04, 3.62, 20.691], [-4.321, 8.748, 20.691], [-5.176, 5.757, 20.69], [-10.305, 7.038, 20.691], [-7.313, 7.893, 20.69], [2.089, 2.337, 20.691], [-2.617, 1.904, 21.76], [0.375, 2.758, 21.76], [-4.754, 4.041, 21.76], [-1.762, 4.896, 21.76], [-6.89, 6.178, 21.759], [-3.899, 7.033, 21.76], [-9.027, 8.314, 21.76], [-6.036, 9.169, 21.759], [3.367, 3.613, 21.76], [-0.48, 6.18, 23.054], [-1.335, 3.188, 23.054], [-6.464, 4.47, 23.054], [-3.472, 5.325, 23.054], [-8.601, 6.607, 23.054], [-5.609, 7.462, 23.054], [0.802, 1.051, 23.054], [-7.746, 9.599, 23.054], [1.656, 4.043, 23.054], [-0.052, 4.469, 24.348], [-0.908, 1.477, 24.348], [-2.19, 6.605, 24.348], [-3.044, 3.614, 24.348], [-4.327, 8.743, 24.348], [-5.181, 5.751, 24.348], [-10.31, 7.034, 24.348], [-7.319, 7.888, 24.348], [2.084, 2.332, 24.348], [-2.622, 1.899, 25.419], [0.369, 2.754, 25.419], [-4.759, 4.036, 25.418], [-1.767, 4.891, 25.419], [-6.897, 6.174, 25.418], [-3.905, 7.028, 25.418], [-9.034, 8.311, 25.418], [-6.042, 9.166, 25.418], [3.36, 3.61, 25.419], [-0.49, 6.164, 27.71], [-1.345, 3.171, 27.712], [-6.474, 4.457, 27.706], [-3.482, 5.308, 27.707], [-8.615, 6.598, 27.708], [-5.623, 7.449, 27.706], [0.788, 1.039, 27.712], [-7.762, 9.587, 27.709], [1.643, 4.028, 27.712], [-2.628, 1.89, 30.004], [0.365, 2.745, 30.009], [-4.761, 4.027, 29.993], [-1.768, 4.88, 29.997], [-6.901, 6.168, 29.992], [-3.91, 7.018, 29.989], [-9.041, 8.307, 30.0], [-6.049, 9.161, 29.992], [3.352, 3.6, 30.003], [-0.057, 4.456, 31.077], [-0.916, 1.47, 31.077], [-2.19, 6.597, 31.054], [-3.046, 3.603, 31.066], [-4.336, 8.736, 31.054], [-5.185, 5.749, 31.057], [-10.315, 7.025, 31.063], [-7.324, 7.88, 31.062], [2.08, 2.328, 31.076]]}, "structure_relaxed_in_r2scan": {"lattice_angstrom": [[3.846, 3.846, 0.0], [-11.539, 7.693, 0.0], [6.152, -1.808, 46.81]], "species": ["Ti", "Ti", "Ti", "Ti", "Ti", "Ti", "Ti", "Ti", "Ti", "C", "C", "C", "C", "C", "C", "C", "C", "C", "Ti", "Ti", "Ti", "Ti", "Ti", "Ti", "Ti", "Ti", "Ti", "Si", "Si", "Si", "Si", "Si", "Ti", "Si", "Si", "Si", "Si", "Si", "Si", "Si", "Si", "Si", "Si", "Si", "Si", "Si", "Si", "Si", "Si", "Si", "Si", "Si", "Si", "Si", "Si", "Si", "Si", "Si", "Si", "Si", "Si", "Si", "Si", "Si", "Si", "Si", "Si", "Si", "Si", "Si", "Si", "Si", "Si", "Si", "Si", "Si", "Si", "Si", "Si", "Si", "Si", "Si", "Si", "Si", "Si", "Si", "Si", "Si", "Si", "Si", "Si", "Si", "Si", "Si", "Si", "Si", "Si", "Si", "Ti", "Ti", "Si", "Si", "Si", "Si", "Si", "Si", "Si", "Si", "Ti", "Ti", "Ti", "Ti", "Ti", "Ti", "Ti", "Ti", "Ti", "C", "C", "C", "C", "C", "C", "C", "C", "C", "Ti", "Ti", "Ti", "Ti", "Ti", "Ti", "Ti", "Ti", "Ti", "C", "C", "C", "C", "C", "C", "C", "C", "C", "Ti", "Ti", "Ti", "Ti", "Ti", "Ti", "Ti", "Ti", "Ti", "Al", "Al", "Al", "Al", "Al", "Al", "Al", "Al", "Al", "Ti", "Ti", "Ti", "Ti", "Ti", "Ti", "Ti", "Ti", "Ti", "C", "C", "C", "C", "C", "C", "C", "C", "C", "Ti", "Ti", "Ti", "Ti", "Ti", "Ti", "Ti", "Ti", "Ti", "C", "C", "C", "C", "C", "C", "C", "C", "C", "Ti", "Ti", "Ti", "Ti", "Ti", "Ti", "Ti", "Ti", "Ti", "Al", "Al", "Al", "Al", "Al", "Al", "Al", "Al", "Al", "Ti", "Ti", "Ti", "Ti", "Ti", "Ti", "Ti", "Ti", "Ti", "C", "C", "C", "C", "C", "C", "C", "C", "C"], "cartesian_positions_angstrom": [[-8.778, 10.125, -14.479], [-9.618, 7.126, -14.479], [-1.514, 6.692, -14.454], [-4.497, 5.855, -14.452], [-0.229, 1.589, -14.467], [-2.349, 3.696, -14.444], [0.637, 4.564, -14.442], [-6.63, 7.973, -14.453], [-3.648, 8.839, -14.439], [-7.078, 9.674, -13.245], [0.214, 6.237, -13.208], [-10.036, 8.857, -13.2], [-2.777, 5.418, -13.163], [-5.79, 4.571, -13.144], [2.331, 4.152, -13.152], [-7.924, 6.698, -13.159], [-0.648, 3.272, -13.131], [-4.93, 7.571, -13.11], [-11.327, 7.57, -12.208], [-4.064, 4.115, -12.174], [-8.336, 8.434, -12.126], [-1.052, 5.0, -12.069], [-5.399, 9.312, -12.076], [-3.226, 7.123, -12.062], [1.057, 2.847, -12.067], [-6.205, 6.255, -12.061], [-1.935, 1.993, -11.988], [0.033, 1.346, -10.172], [-3.908, 2.674, -10.138], [-7.627, 5.267, -10.098], [-7.514, 10.027, -10.108], [-4.004, 5.533, -10.056], [0.025, 3.915, -9.312], [-9.515, 9.605, -8.97], [-1.988, 5.809, -8.906], [-1.919, 1.971, -8.947], [-5.667, 9.578, -8.802], [-5.851, 5.771, -8.709], [-9.542, 7.714, -7.522], [-1.913, 3.881, -7.476], [1.946, 3.853, -7.51], [-1.954, 7.662, -7.439], [-5.809, 7.711, -7.413], [3.893, 3.846, -6.164], [-3.868, 7.682, -6.092], [-7.707, 7.706, -6.077], [0.023, 3.852, -6.129], [-3.852, 3.838, -6.126], [0.0, 1.923, -4.76], [-7.693, 5.77, -4.76], [-7.693, 9.616, -4.76], [0.0, 5.77, -4.76], [-3.846, 5.77, -4.76], [-5.77, 9.616, -3.4], [-1.923, 5.77, -3.4], [-5.77, 5.77, -3.4], [1.923, 1.923, -3.4], [-1.923, 1.923, -3.4], [-9.616, 7.693, -2.04], [-1.923, 7.693, -2.04], [-5.77, 7.693, -2.04], [1.923, 3.846, -2.04], [-1.923, 3.846, -2.04], [-3.846, 7.693, -0.68], [0.0, 3.846, -0.68], [-3.846, 3.846, -0.68], [-7.693, 7.693, -0.68], [3.846, 3.846, -0.68], [-7.693, 5.77, 0.68], [0.0, 5.77, 0.68], [-3.846, 5.77, 0.68], [-7.693, 9.616, 0.68], [0.0, 1.923, 0.68], [-1.923, 5.77, 2.04], [1.923, 1.923, 2.04], [-1.923, 1.923, 2.04], [-5.77, 5.77, 2.04], [-5.77, 9.616, 2.04], [-1.923, 7.693, 3.4], [1.923, 3.846, 3.4], [-1.923, 3.846, 3.4], [-5.77, 7.693, 3.4], [-9.616, 7.693, 3.4], [0.0, 3.846, 4.76], [-7.693, 7.693, 4.76], [3.846, 3.846, 4.76], [-3.846, 3.846, 4.76], [-3.846, 7.693, 4.76], [0.084, 5.812, 6.069], [-7.69, 9.626, 6.198], [-0.01, 1.928, 6.086], [-3.892, 5.74, 6.116], [-7.81, 5.736, 6.146], [-1.868, 5.986, 7.386], [-1.85, 1.921, 7.528], [1.856, 2.069, 7.536], [-5.898, 5.651, 7.495], [-5.796, 9.42, 7.764], [-0.156, 4.069, 8.005], [-3.784, 5.281, 8.852], [-5.65, 7.388, 9.127], [-2.383, 7.717, 9.166], [2.09, 3.946, 9.158], [-8.041, 9.417, 9.396], [-8.411, 6.955, 9.342], [-10.667, 8.618, 9.389], [-0.351, 6.308, 9.388], [-1.999, 3.319, 9.474], [0.348, 2.754, 11.338], [-6.036, 9.208, 11.352], [-6.888, 6.196, 11.334], [-3.918, 7.021, 11.3], [-8.166, 11.29, 11.381], [-4.741, 4.038, 11.4], [-1.742, 4.948, 11.398], [-9.065, 8.317, 11.461], [-2.641, 1.873, 11.454], [-4.326, 8.753, 12.406], [-7.301, 7.892, 12.459], [-0.901, 1.482, 12.471], [-0.072, 4.453, 12.475], [-5.178, 5.765, 12.446], [2.057, 2.348, 12.493], [-10.323, 7.017, 12.496], [-2.199, 6.625, 12.472], [-3.041, 3.617, 12.499], [-5.609, 7.468, 13.72], [-6.472, 4.478, 13.725], [-8.595, 6.598, 13.747], [0.788, 1.056, 13.763], [-1.337, 3.185, 13.759], [-7.751, 9.598, 13.757], [1.651, 4.03, 13.765], [-3.475, 5.337, 13.736], [-0.486, 6.187, 13.771], [-2.628, 1.901, 15.06], [0.367, 2.757, 15.056], [-4.766, 4.046, 15.044], [-1.77, 4.899, 15.054], [-6.895, 6.181, 15.032], [-3.904, 7.038, 15.03], [-9.032, 8.306, 15.053], [-6.037, 9.167, 15.041], [3.358, 3.607, 15.055], [-0.055, 4.471, 16.125], [-0.911, 1.478, 16.128], [-2.195, 6.615, 16.115], [-3.048, 3.624, 16.12], [-4.324, 8.744, 16.106], [-5.182, 5.758, 16.104], [-10.31, 7.033, 16.12], [-7.313, 7.889, 16.111], [2.084, 2.328, 16.128], [-0.463, 6.205, 18.403], [-1.316, 3.209, 18.405], [-6.443, 4.497, 18.4], [-3.454, 5.353, 18.401], [-8.575, 6.629, 18.4], [-5.583, 7.484, 18.398], [0.823, 1.07, 18.405], [-7.722, 9.618, 18.403], [1.68, 4.061, 18.406], [-0.053, 4.47, 20.691], [-0.907, 1.479, 20.691], [-2.19, 6.608, 20.69], [-3.045, 3.616, 20.691], [-4.326, 8.744, 20.69], [-5.181, 5.753, 20.691], [-10.309, 7.034, 20.69], [-7.317, 7.889, 20.69], [2.085, 2.333, 20.691], [-2.622, 1.901, 21.76], [0.37, 2.755, 21.76], [-4.759, 4.037, 21.76], [-1.767, 4.892, 21.76], [-6.896, 6.174, 21.76], [-3.904, 7.029, 21.76], [-9.032, 8.311, 21.76], [-6.041, 9.166, 21.759], [3.362, 3.61, 21.76], [-0.483, 6.176, 23.053], [-1.337, 3.185, 23.053], [-6.466, 4.467, 23.053], [-3.474, 5.322, 23.053], [-8.603, 6.604, 23.053], [-5.611, 7.459, 23.053], [0.8, 1.048, 23.053], [-7.748, 9.596, 23.053], [1.654, 4.039, 23.053], [-0.052, 4.468, 24.346], [-0.907, 1.477, 24.346], [-2.19, 6.605, 24.345], [-3.044, 3.614, 24.346], [-4.327, 8.743, 24.345], [-5.181, 5.751, 24.345], [-10.31, 7.033, 24.346], [-7.318, 7.888, 24.345], [2.084, 2.332, 24.345], [-2.622, 1.899, 25.415], [0.37, 2.753, 25.415], [-4.759, 4.036, 25.415], [-1.766, 4.89, 25.415], [-6.896, 6.173, 25.414], [-3.905, 7.028, 25.414], [-9.033, 8.31, 25.415], [-6.042, 9.165, 25.415], [3.361, 3.608, 25.415], [-0.505, 6.149, 27.702], [-1.359, 3.153, 27.705], [-6.489, 4.444, 27.698], [-3.494, 5.296, 27.699], [-8.63, 6.586, 27.702], [-5.638, 7.436, 27.699], [0.773, 1.022, 27.706], [-7.778, 9.573, 27.704], [1.63, 4.011, 27.707], [-2.619, 1.895, 29.996], [0.369, 2.749, 30.001], [-4.755, 4.032, 29.98], [-1.759, 4.884, 29.988], [-6.896, 6.178, 29.984], [-3.903, 7.027, 29.978], [-9.035, 8.313, 29.993], [-6.044, 9.171, 29.989], [3.359, 3.607, 29.999], [-0.049, 4.465, 31.069], [-0.908, 1.476, 31.075], [-2.187, 6.603, 31.042], [-3.043, 3.608, 31.056], [-4.33, 8.744, 31.048], [-5.18, 5.756, 31.042], [-10.311, 7.029, 31.062], [-7.319, 7.886, 31.063], [2.086, 2.332, 31.068]]}}], "notes_on_the_results": {"notes": ["the chemical potentials given are in the middle of the range that the two crystals allow; the search could add or remove atoms at those, as if from a reservoir, and the interface energy includes what that gained; had the two crystals been their only source, with pure elements left over, the same cells would give about 1.7 J/m², or less if those elements reacted in turn"]}, "run_times": ["structure search with the learned potential PET-MAD, 3 runs (103 to 295 atoms): 606 to 1,719 s each on 16 vCPUs (AMD EPYC).", "r²SCAN relaxation in our DFT code (234 atoms): 523 s on 16 vCPUs (AMD EPYC).", "r²SCAN single point in our DFT code (234 atoms): 293 s on 60 vCPUs (AMD EPYC)."]}